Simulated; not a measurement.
{"formula": "YbCdPb", "space_group": "P-62m", "property": "plasma frequency and Fermi velocity", "method": {"name": "r²SCAN", "program": "The DFT code and BoltzTraP2 26.3.1", "known_error": "In our tests on 28 metals, its plasma frequencies missed the measured ones by 13% in the median and were mostly too high, most of all in the magnets Fe and FeSn, at 1.7 and 2.6 times the measured."}, "notes": ["BoltzTraP2 interpolated the bands from 495 irreducible k-points. The sums over the Fermi surface are at 300 K, without spin–orbit coupling. The plasma frequency is Drude's, unscreened. All electrons are taken to have one mean free path λ, which isn't calculated. Correlations that make electrons heavier are left out.", "The remaining notes are on the crystal's structure and ground state.", "r²SCAN binds trivalent Yb too weakly, by about 0.6 eV for each Yb atom beyond its usual error, and divalent YbCl₂ by 0.4, in our tests against measurement. It also puts Yb's filled 4f levels too high, which narrows the gap of a compound of divalent Yb or closes it."], "caution": "The crystal's structure or ground state is in some doubt; see the notes after the results.", "values": {"plasma_frequency_eV": 1.76, "rms_fermi_velocity_1e5_m_per_s": 3.07, "resistivity_times_mean_free_path_1e-16_ohm_m2": 53.3, "lowest_plasma_frequency_eV": 1.68, "highest_plasma_frequency_eV": 1.91, "resistivity_times_mean_free_path_along_best_axis_1e-16_ohm_m2": 50.8, "resistivity_times_mean_free_path_along_worst_axis_1e-16_ohm_m2": 54.7}, "structure": {"cell": {"a": 7.746, "c": 4.688}, "sites": [["Yb", "3f", 0.423, 0, 0], ["Cd", "3g", 0.7504, 0, 0.5], ["Pb", "1a", 0, 0, 0], ["Pb", "2d", "1/3", "2/3", 0.5]], "relaxed_in": "r²SCAN", "starting_structure": "a calculated one from the Materials Project"}, "ground_state": {"method": "r²SCAN", "program": "dft", "energy_above_hull_meV_per_atom": 0, "magnetic_order": "none"}, "notes_on_the_results": {"notes": ["The plasma frequency is 1.68 eV in the ab plane and 1.91 along c, with a root mean square of 1.76. On their own k-mesh, these sums have 0.34 states per eV and atom at the Fermi level.", "The resistivity times λ is 54.7 × 10⁻¹⁶ Ω m² in the ab plane and 50.8 along c, with a harmonic mean of 53.3.", "The remaining notes are on the crystal's structure and ground state.", "Spin–orbit coupling takes the ground state's density of states at the Fermi level from 0.32 to 0.73 per eV per atom. So large a change may come from a sharp peak, and is then unreliable."]}, "run_times": {"this_property": ["r²SCAN single point with band energies (9 atoms, 225 k-points, bands at 42 k-points): 69 s on 4 vCPUs (AMD EPYC).", "r²SCAN single point with band energies, 6 runs (9 atoms, 225 k-points): from 27 s (bands at 96 k-points) to 1.9 min (bands at 320 k-points) on 16 vCPUs (AMD EPYC), summing to 7.0 min.", "BoltzTraP2, band interpolation and Boltzmann transport, 4 runs (9 atoms, 23 bands): from 15 s (495 irreducible k-points) to 18 s (42 irreducible k-points) on 4 vCPUs (AMD EPYC), summing to 67 s.", "Together these used 2.0 vCPU-hours."]}}